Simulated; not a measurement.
{"formula": "Ba2Ge3", "space_group": "Imm2", "property": "relaxed structure and formation energy", "method": {"name": "r²SCAN", "program": "dft", "known_error": "On alloys and other crystals with few anions or none in our tests, it missed measured formation enthalpies by 0.05 eV per atom and volumes by 1.5% on average. Its competing phases and elements may have used any of our builds. Put on one zero, their energies agreed within 0.13 meV per atom in nine of ten, but about one magnetic run in fifty ended in another state."}, "notes": ["A learned potential took the relaxation's first steps, and DFT finished it. No distortion of lower symmetry was looked for, except any that an order of spins or orbitals brings, so the crystal may be unstable against one.", "The hull is built from a list of measured and predicted phases of these elements, in the same method. Most of those were relaxed by a learned potential and then loosely by DFT, which in a few left the potential's cell as it was.", "The states at the Fermi level are averaged over about 0.1 eV.", "A label such as Ge1 counts that element's sites, in the structure's order.", "The formation energy is relative to bcc Ba and diamond Ge.", "The relaxed crystal is itself among the listed phases, one from the Materials Project."], "values": {"formation_energy_eV_per_atom": -0.565, "energy_above_hull_meV_per_atom": 105, "cohesive_energy_eV_per_atom": 3.71, "band_gap_eV": 0.0, "states_at_fermi_level_per_eV_per_atom": 0.45, "unenhanced_sommerfeld_coefficient_mJ_per_K2_per_mol_of_atoms": 1.06, "density_g_per_cm3": 5.1, "volume_Å3_per_atom": 32.08, "magnetic_order": "none", "dimensions_of_bonding": 3, "is_polar": true, "nearest_neighbours_Å": {"Ge–Ge": 2.45, "Ba–Ge": 3.42}, "neighbours": {"Ba": "9 Ge at 3.42 to 3.74 Å and 2 Ba at 4.11 Å", "Ge1": "1 Ge at 2.45 Å and 6 Ba at 3.53 Å", "Ge2": "3 Ge (1 at 2.45 and 2 at 2.49 Å) and 6 Ba (4 at 3.44 and 2 at 3.74 Å)", "Ge3": "2 Ge at 2.49 Å (111° apart) and 6 Ba (4 at 3.42 and 2 at 3.56 Å)"}, "lowest_mixture_of_other_formulas": [{"formula": "Ba3Ge4", "space_group": "P4_2/mnm", "share_of_atoms": 0.7, "formation_energy_eV_per_atom": -0.687, "structure_is_from": "the Materials Project"}, {"formula": "BaGe2", "space_group": "Pnma", "share_of_atoms": 0.3, "formation_energy_eV_per_atom": -0.631, "structure_is_from": "the Materials Project"}], "energy_above_that_mixture_meV_per_atom": 105}, "structure": {"cell": {"a": 4.11, "b": 9.523, "c": 8.197}, "sites": [["Ba", "4d", 0, 0.2337, 0], ["Ge", "2a", 0, 0, 0.3345], ["Ge", "2a", 0, 0, 0.6336], ["Ge", "2b", 0, 0.5, 0.3051]], "relaxed_in": "r²SCAN", "before_relaxation": {"source": "a calculated one from the Materials Project", "space_group": "Imm2", "cell": {"a": 4.268, "b": 9.405, "c": 8.25}, "sites": [["Ba", "4d", 0, 0.2329, 0], ["Ge", "2a", 0, 0, 0.3332], ["Ge", "2a", 0, 0, 0.6316], ["Ge", "2b", 0, 0.5, 0.2992]]}}, "notes_on_the_results": {"notes": ["Another structure of this formula, one from Alexandria in space group Cmcm, lies 42 meV per atom below the crystal. That structure has a formation energy of −0.607 eV per atom and 30.0 Å³ per atom, and is listed with 10 atoms in its primitive cell. On its own mesh of k-points, that structure's gap is zero in r²SCAN.", "The Ba₃Ge₄ in the mixture lies 2 meV per atom below a measured form, which is in space group Cmmm (COD 1537183).", "No moments survive from a start with parallel spins."]}, "run_times": {"relaxation_and_ground_state": ["The learned potential PET-MAD, first guess at the structure, which DFT may not use (5 atoms): 7 s on 4 vCPUs (AMD EPYC).", "r²SCAN single point, 4 runs (5 atoms): from 9 s (288 k-points, light settings) to 22 s (288 k-points, spin-polarised, light settings) on 4 vCPUs (Intel Xeon), summing to 71 s.", "r²SCAN relaxation (5 atoms, 288 k-points, 6 steps): 23 s on 4 vCPUs (Intel Xeon).", "r²SCAN single point with band energies (5 atoms, 320 k-points, bands at 218 k-points): 26 s on 4 vCPUs (Intel Xeon).", "Together these used 8.5 vCPU-minutes."]}}